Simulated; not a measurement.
{"formula": "Na2Sc2UTe6", "space_group": "C2/m", "property": "band gap", "method": {"name": "HSE06, without phonons or spin–orbit coupling", "program": "dft", "known_error": "We have no test on such magnets, and in our tests on four magnetic dioxides of actinides HSE06 missed the measured gap by 0.3 eV on average."}, "notes": ["Whether the gap is direct is judged in the zone of the magnetic cell, which is twice as large as the crystal's primitive cell and folds its bands.", "Spin–orbit coupling, which is left out, splits a partly filled f shell, and may change this gap markedly.", "The remaining notes are on the crystal's structure and ground state.", "A partly filled 5f shell has several states in r²SCAN, and a calculation can end in one that is up to 0.1 eV per atom above the lowest, with another gap and another ranking of the magnetic orders.", "The ground state's moments on uranium are the spins alone, without the orbital moments that spin–orbit coupling brings. The real moments on uranium, and their order, may be quite different, or they may vanish.", "r²SCAN+rVV10 can choose the wrong magnetic order, or give one to a crystal that really has none."], "caution": "The crystal's structure or ground state is in some doubt; see the notes after the results.", "structure": {"cell": {"a": 7.318, "b": 12.738, "c": 7.836, "beta": 107.76}, "sites": [["Na", "4g", 0, 0.1617, 0], ["Sc", "4h", 0, 0.3313, 0.5], ["U", "2c", 0, 0, 0.5], ["Te", "4i", 0.2728, 0, 0.2723], ["Te", "8j", 0.2491, 0.1711, 0.7299]], "relaxed_in": "r²SCAN+rVV10", "starting_structure": "a calculated one from the Alexandria database"}, "values": {"band_gap_eV": 1.65, "gap_type": "direct", "least_direct_gap_eV": 1.65, "band_gap_with_spin_orbit_eV": null}, "ground_state": {"method": "r²SCAN+rVV10", "program": "dft", "energy_above_hull_meV_per_atom": 41, "band_gap_eV": 0.62, "band_gap_with_spin_orbit_eV": 0.45, "magnetic_order": "antiferromagnetic"}, "notes_on_the_results": {"notes": ["HSE06 with spin–orbit coupling isn't set up here for magnets. The change that the coupling makes in r²SCAN+rVV10 would leave a gap of 1.47 eV, but what it does to this partly filled shell there needn't hold in HSE06.", "The remaining notes are on the crystal's structure and ground state.", "The ground state's band edges weren't searched for again with spin–orbit coupling, so its gap with that may be too wide."]}, "run_times": {"this_property": ["HSE06 single point with band energies, with its SCF unconverged, 2 runs (22 atoms, 12 k-points, bands at 10 k-points, spin-polarised): 4.7 to 6.3 min each on 32 vCPUs (Intel Xeon).", "PBEsol+U single point, with its SCF unconverged (22 atoms, 4 k-points, spin-polarised): 5.8 min on 4 vCPUs (Intel Xeon).", "PBEsol+U single point, 2 runs (22 atoms, 4 k-points, spin-polarised): 36 s to 12 min each on 4 vCPUs (Intel Xeon).", "PBEsol+U search for the lowest filling of the orbitals (22 atoms, 4 k-points, spin-polarised, light settings): 9.0 min on 4 vCPUs (Intel Xeon).", "HSE06 single point with band energies (22 atoms, 12 k-points, bands at 10 k-points, spin-polarised): 36 min on 32 vCPUs (Intel Xeon).", "Together these used 27 vCPU-hours."]}}